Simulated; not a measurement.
{"series": "Ions by the loss of NMe2 from Zr(NMe2)X3, in the gas", "what_changes": "the ligand X", "about": "These values are gathered from the members' own records, and the series may have further members that aren't given here. A pair of members is compared in the methods that have both. The methods disagree on it if two put it in opposite orders, each by more than any stated margin, and it's otherwise too close to tell if one is within that margin. Signs are counted likewise. A percentage is null where the mean size is within the margin. Agreement between methods doesn't show that they're right.", "quantities": [{"quantity": "the threshold at 0 K of dissociative attachment, with the electron on what is lost, in eV", "methods_and_checks": ["A threshold is the least energy that an electron has to bring for the parts at rest, with no barrier or resonance calculated, and a negative one means that the step gives out energy. Single points in PySCF, in a triple-zeta basis with diffuse functions (quadruple zeta for CCSD(T)), on ωB97X-D3(BJ) structures, with a shared spin–orbit shift and, unless the value is vertical, zero-point energy. A member may never have been made. Each ion has the lowest form that any start reached. Other isomers weren't searched for, and may lie lower. Thresholds of attachment aren't checked against measurements."], "members": [{"member": "e⁻ + ZrF3(NMe2) → ZrF3 + NMe2⁻ (X = F)", "ωB97M-V": 3.38, "PBE0-D3(BJ)": 3.36, "r²SCAN-D4": 3.28, "B2GP-PLYP-D3(BJ)": 3.5, "CCSD(T)": 3.45}, {"member": "e⁻ + ZrCl3(NMe2) → ZrCl3 + NMe2⁻ (X = Cl)", "ωB97M-V": 3.35, "PBE0-D3(BJ)": 3.37, "r²SCAN-D4": 3.29, "B2GP-PLYP-D3(BJ)": 3.54, "CCSD(T)": 3.48}, {"member": "e⁻ + Zr(NH2)3(NMe2) → Zr(NH2)3 + NMe2⁻ (X = NH2, amido)", "ωB97M-V": 3.26, "PBE0-D3(BJ)": 3.18, "r²SCAN-D4": 3.08, "B2GP-PLYP-D3(BJ)": 3.37, "CCSD(T)": 3.31}, {"member": "e⁻ + Zr(NMe2)(OH)3 → Zr(OH)3 + NMe2⁻ (X = OH, hydroxo)", "ωB97M-V": 3.18, "PBE0-D3(BJ)": 3.15, "r²SCAN-D4": 3.06, "B2GP-PLYP-D3(BJ)": 3.28, "CCSD(T)": 3.24}], "agreement": {"margin": 0.05, "all methods": {"on_each_member's_sign": {"agree": 4, "disagree": 0}, "on_each_pair's_order": {"agree": 4, "disagree": 0, "too_close_to_tell": 2}}, "PBE0-D3(BJ) against ωB97M-V": {"on_each_member's_sign": {"agree": 4, "disagree": 0}, "on_each_pair's_order": {"agree": 4, "disagree": 0, "too_close_to_tell": 2}, "mean_difference": -0.0275, "mean_absolute_difference_as_percent_of_the_mean_size": 1.1, "mean_absolute_difference_in_changes_between_members_as_percent_of_their_mean_size": 44.9}, "r²SCAN-D4 against ωB97M-V": {"on_each_member's_sign": {"agree": 4, "disagree": 0}, "on_each_pair's_order": {"agree": 4, "disagree": 0, "too_close_to_tell": 2}, "mean_difference": -0.115, "mean_absolute_difference_as_percent_of_the_mean_size": 3.5, "mean_absolute_difference_in_changes_between_members_as_percent_of_their_mean_size": 55.1}, "B2GP-PLYP-D3(BJ) against ωB97M-V": {"on_each_member's_sign": {"agree": 4, "disagree": 0}, "on_each_pair's_order": {"agree": 5, "disagree": 0, "too_close_to_tell": 1}, "mean_difference": 0.13, "mean_absolute_difference_as_percent_of_the_mean_size": 3.9, "mean_absolute_difference_in_changes_between_members_as_percent_of_their_mean_size": 40.6}, "CCSD(T) against ωB97M-V": {"on_each_member's_sign": {"agree": 4, "disagree": 0}, "on_each_pair's_order": {"agree": 5, "disagree": 0, "too_close_to_tell": 1}, "mean_difference": 0.0775, "mean_absolute_difference_as_percent_of_the_mean_size": 2.4, "mean_absolute_difference_in_changes_between_members_as_percent_of_their_mean_size": 36.2}}}, {"quantity": "the threshold at 0 K of dissociative ionisation, in eV", "methods_and_checks": ["A threshold is the least energy that an electron has to bring for the parts at rest, with no barrier or resonance calculated, and a negative one means that the step gives out energy. Single points in PySCF, in a triple-zeta basis with diffuse functions (quadruple zeta for CCSD(T)), on ωB97X-D3(BJ) structures, with a shared spin–orbit shift and, unless the value is vertical, zero-point energy. A member may never have been made. Each ion has the lowest form that any start reached. Other isomers weren't searched for, and may lie lower. The check that follows covers only the members that are marked as within it. On 16 measured thresholds of dissociative ionisation (of halomethanes, three hydrides and three carbonyls), ωB97M-V is off by a mean of 0.25 eV (2.1%), which passes the limit of 3% that was set beforehand, as do its trends."], "members": [{"member": "e⁻ + ZrF3(NMe2) → ZrF3⁺ + NMe2 + 2 e⁻ (X = F)", "ωB97M-V": 11.73, "PBE0-D3(BJ)": 11.67, "r²SCAN-D4": 11.53, "B2GP-PLYP-D3(BJ)": 11.9, "CCSD(T)": 11.9}, {"member": "e⁻ + ZrCl3(NMe2) → ZrCl3⁺ + NMe2 + 2 e⁻ (X = Cl)", "ωB97M-V": 11.71, "PBE0-D3(BJ)": 11.58, "r²SCAN-D4": 11.46, "B2GP-PLYP-D3(BJ)": 11.83, "CCSD(T)": 11.87}, {"member": "e⁻ + Zr(NH2)3(NMe2) → Zr(NH2)3⁺ + NMe2 + 2 e⁻ (X = NH2, amido)", "ωB97M-V": 9.45, "PBE0-D3(BJ)": 9.3, "r²SCAN-D4": 9.22, "B2GP-PLYP-D3(BJ)": 9.57, "CCSD(T)": 9.64}, {"member": "e⁻ + Zr(NMe2)(OH)3 → Zr(OH)3⁺ + NMe2 + 2 e⁻ (X = OH, hydroxo)", "ωB97M-V": 9.97, "PBE0-D3(BJ)": 9.88, "r²SCAN-D4": 9.79, "B2GP-PLYP-D3(BJ)": 10.1, "CCSD(T)": 10.14}], "agreement": {"margin": 0.05, "all methods": {"on_each_member's_sign": {"agree": 4, "disagree": 0}, "on_each_pair's_order": {"agree": 5, "disagree": 0, "too_close_to_tell": 1}}, "PBE0-D3(BJ) against ωB97M-V": {"on_each_member's_sign": {"agree": 4, "disagree": 0}, "on_each_pair's_order": {"agree": 5, "disagree": 0, "too_close_to_tell": 1}, "mean_difference": -0.107, "mean_absolute_difference_as_percent_of_the_mean_size": 1.0, "mean_absolute_difference_in_changes_between_members_as_percent_of_their_mean_size": 3.6}, "r²SCAN-D4 against ωB97M-V": {"on_each_member's_sign": {"agree": 4, "disagree": 0}, "on_each_pair's_order": {"agree": 5, "disagree": 0, "too_close_to_tell": 1}, "mean_difference": -0.215, "mean_absolute_difference_as_percent_of_the_mean_size": 2.0, "mean_absolute_difference_in_changes_between_members_as_percent_of_their_mean_size": 2.8}, "B2GP-PLYP-D3(BJ) against ωB97M-V": {"on_each_member's_sign": {"agree": 4, "disagree": 0}, "on_each_pair's_order": {"agree": 5, "disagree": 0, "too_close_to_tell": 1}, "mean_difference": 0.135, "mean_absolute_difference_as_percent_of_the_mean_size": 1.3, "mean_absolute_difference_in_changes_between_members_as_percent_of_their_mean_size": 1.9}, "CCSD(T) against ωB97M-V": {"on_each_member's_sign": {"agree": 4, "disagree": 0}, "on_each_pair's_order": {"agree": 5, "disagree": 0, "too_close_to_tell": 1}, "mean_difference": 0.172, "mean_absolute_difference_as_percent_of_the_mean_size": 1.6, "mean_absolute_difference_in_changes_between_members_as_percent_of_their_mean_size": 1.0}}}, {"quantity": "the threshold at 0 K of dissociative attachment, with the electron on what remains, in eV", "methods_and_checks": ["A threshold is the least energy that an electron has to bring for the parts at rest, with no barrier or resonance calculated, and a negative one means that the step gives out energy. Single points in PySCF, in a triple-zeta basis with diffuse functions (quadruple zeta for CCSD(T)), on ωB97X-D3(BJ) structures, with a shared spin–orbit shift and, unless the value is vertical, zero-point energy. A member may never have been made. Each ion has the lowest form that any start reached. Other isomers weren't searched for, and may lie lower. Thresholds of attachment aren't checked against measurements."], "members": [{"member": "e⁻ + ZrF3(NMe2) → ZrF3⁻ + NMe2 (X = F)", "ωB97M-V": 2.83, "PBE0-D3(BJ)": 2.86, "r²SCAN-D4": 2.85, "B2GP-PLYP-D3(BJ)": 2.95, "CCSD(T)": 2.84}, {"member": "e⁻ + ZrCl3(NMe2) → ZrCl3⁻ + NMe2 (X = Cl)", "note": "The methods disagree on the spin of ZrCl3⁻: the triplet is lower in PBE0-D3(BJ), by up to 0.02 eV. The relaxed ZrCl3⁻ is taken as the singlet in every method. In the reference determinant of B2GP-PLYP-D3(BJ), ZrCl3⁻ is a mixture of spins (⟨S²⟩ is 0.62, against 0.00 for a pure singlet), which makes B2GP-PLYP-D3(BJ) less sure.", "ωB97M-V": 2.4, "PBE0-D3(BJ)": 2.48, "r²SCAN-D4": 2.41, "B2GP-PLYP-D3(BJ)": 2.7, "CCSD(T)": 2.53}, {"member": "e⁻ + Zr(NH2)3(NMe2) → Zr(NH2)3⁻ + NMe2 (X = NH2, amido)", "ωB97M-V": 3.64, "PBE0-D3(BJ)": 3.55, "r²SCAN-D4": 3.49, "B2GP-PLYP-D3(BJ)": 3.63, "CCSD(T)": 3.52}, {"member": "e⁻ + Zr(NMe2)(OH)3 → Zr(OH)3⁻ + NMe2 (X = OH, hydroxo)", "ωB97M-V": 3.42, "PBE0-D3(BJ)": 3.34, "r²SCAN-D4": 3.28, "B2GP-PLYP-D3(BJ)": 3.46, "CCSD(T)": 3.37}], "agreement": {"margin": 0.05, "all methods": {"on_each_member's_sign": {"agree": 4, "disagree": 0}, "on_each_pair's_order": {"agree": 6, "disagree": 0}}, "PBE0-D3(BJ) against ωB97M-V": {"on_each_member's_sign": {"agree": 4, "disagree": 0}, "on_each_pair's_order": {"agree": 6, "disagree": 0}, "mean_difference": -0.015, "mean_absolute_difference_as_percent_of_the_mean_size": 2.3, "mean_absolute_difference_in_changes_between_members_as_percent_of_their_mean_size": 14.4}, "r²SCAN-D4 against ωB97M-V": {"on_each_member's_sign": {"agree": 4, "disagree": 0}, "on_each_pair's_order": {"agree": 6, "disagree": 0}, "mean_difference": -0.065, "mean_absolute_difference_as_percent_of_the_mean_size": 2.6, "mean_absolute_difference_in_changes_between_members_as_percent_of_their_mean_size": 15.3}, "B2GP-PLYP-D3(BJ) against ωB97M-V": {"on_each_member's_sign": {"agree": 4, "disagree": 0}, "on_each_pair's_order": {"agree": 6, "disagree": 0}, "mean_difference": 0.113, "mean_absolute_difference_as_percent_of_the_mean_size": 3.8, "mean_absolute_difference_in_changes_between_members_as_percent_of_their_mean_size": 23.4}, "CCSD(T) against ωB97M-V": {"on_each_member's_sign": {"agree": 4, "disagree": 0}, "on_each_pair's_order": {"agree": 6, "disagree": 0}, "mean_difference": -0.0075, "mean_absolute_difference_as_percent_of_the_mean_size": 2.5, "mean_absolute_difference_in_changes_between_members_as_percent_of_their_mean_size": 18.8}}}]}